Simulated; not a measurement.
{"formula": "Ba2BiSb", "space_group": "Amm2", "property": "Bader charges", "method": {"name": "r²SCAN+rVV10, with Bader's analysis of the density", "program": "our DFT code", "known_error": "In our tests on over 100 crystals, our DFT code's and VASP's mean charges of an element differed by 0.01 e in the median, and by about 0.3 e at most, in perchlorates, where our DFT code's match a calculation with all the electrons."}, "notes": ["A Bader charge is not an oxidation state: in a salt it's usually smaller, and in an alloy it also counts how the atoms share the space.", "Our own script averages the atoms' charges, and gives any maximum of the density on a bond between two like atoms of a non-metal or metalloid to those atoms.", "Electrons between the atoms, as in an electride, count as an atom's unless the density has a maximum there.", "The values leave out spin–orbit coupling."], "values": {"mean_charges_e": {"Ba": 1.24, "Bi": -1.22, "Sb": -1.26}, "mean_basin_volumes_Å3": {"Ba": 31.2, "Bi": 50.9, "Sb": 48.9}}, "structure": {"cell": {"a": 7.31, "b": 4.83, "c": 18.382}, "sites": [["Ba", "2a", 0, 0, 0], ["Ba", "2a", 0, 0, 0.2465], ["Ba", "2b", 0.5, 0, 0.0443], ["Ba", "2b", 0.5, 0, 0.7908], ["Bi", "4c", 0.2884, 0, 0.4047], ["Sb", "4c", 0.199, 0, 0.6352]], "relaxed_in": "r²SCAN+rVV10", "starting_structure": "a calculated one from the Alexandria database"}, "ground_state": {"method": "r²SCAN+rVV10", "program": "our DFT code", "energy_above_hull_meV_per_atom": 73, "magnetic_order": "none"}, "notes_on_the_results": {"notes": ["The remaining notes are on the crystal's structure and ground state.", "Spin–orbit coupling takes the ground state's density of states at the Fermi level from 0.25 to 0.31 per eV per atom."]}, "run_times": {"this_property": ["Our DFT code, r²SCAN+rVV10 single point with Bader charges (8 atoms, 320 k-points): 25 s on 16 vCPUs (AMD EPYC)."]}}